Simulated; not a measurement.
{"formula": "PtS2", "space_group": "R-3m", "property": "point defect", "of": {"defect": "Br on S's site"}, "method": {"name": "HSE06 supercell at one k-point, with the atoms held where r²SCAN+rVV10 left them after a search in PBEsol, and corrected for its size", "program": "VASP 6.6.1, with our DFT code for the band gap and the permittivities, our DFT code for the step to the valence-band top, our DFT code for the search for higher spins, and pydefect 0.10.1 for the correction", "known_error": "Twenty donors' levels were 0.13 eV from measured ones on average, but the eight deeper than 0.1 eV were 0.3 off and the worst 1.2. Any check of this hybrid's levels against measurement, here or in the notes, used r²SCAN's step from the supercell's highest filled level to the valence-band top. None was repeated with the hybrid's own step, which is used here. That step is calculated in our DFT code, and is taken to be the same in VASP."}, "notes": ["Charges from +1 to −3 were calculated, in a supercell of 48 atoms whose images lie 10.2 Å apart. There, at one mean-value k-point, away from Γ, VASP relaxed 15 defect structures with PBEsol, and then, with r²SCAN+rVV10, the best at each charge that the defect held. A relaxation stops, often at its first step in the second functional, once it is predicted to gain under 4 meV more in the first or 8 meV in the second, and that gain is counted. One that runs out of steps may have up to 50 meV left. The size correction (after Kumagai and Oba) uses a static permittivity of 4.1 to 13.3 by axis.", "Only the nearest neighbours are listed, so longer bonds may be left out.", "The remaining notes are on the crystal's structure and ground state.", "The gap in r²SCAN+rVV10 is typically 20 to 30% too narrow, by our tests."], "values": {"host_band_gap_eV": 2.07, "stable_charges": [1, 0, -1], "transition_levels": [{"charges": "+1/0", "above_valence_band_eV": 1.32, "below_conduction_band_eV": 0.75}, {"charges": "0/-1", "above_valence_band_eV": 1.88, "below_conduction_band_eV": 0.2}]}, "structure": {"cell": {"a": 3.523, "c": 18.561}, "sites": [["Pt", "3a", 0, 0, 0], ["S", "6c", 0, 0, 0.4005]], "relaxed_in": "r²SCAN+rVV10", "starting_structure": "a calculated one from the Alexandria database"}, "ground_state": {"method": "r²SCAN+rVV10", "program": "our DFT code", "energy_above_hull_meV_per_atom": 38, "magnetic_order": "none"}, "notes_on_the_results": {"notes": ["VASP then ran HSE06 on six of the defect's structures and on the perfect cell, with the atoms held. Those are the states that were stable in r²SCAN or might become so, and the hybrid hasn't tested any other charge. The valence-band top is the perfect cell's highest level, moved by HSE06's own step from its k-point to the true top, and the gap of 2.1 eV is HSE06's by our DFT code. These values leave out spin–orbit coupling, which widens the ground state's gap by 0.03 eV. The step from the perfect cell's highest filled level to the valence-band top is 0.16 eV, by two HSE06 runs in our DFT code on r²SCAN+rVV10's structures: the perfect supercell at its one k-point, and the crystal's own cell on a k-mesh. Having only one k-point shifts that level, usually downwards through the exact exchange, and counting the step from it cancels that error.", "As the Fermi level rises through the gap, the defect's charge goes from +1 to 0, then −1. (+1/0) lies 1.32 eV above the valence-band top and 0.75 eV below the conduction-band bottom. (0/−1) lies 1.88 eV above the valence-band top and 0.20 eV below the conduction-band bottom.", "Counting from the valence-band top, the study from r²SCAN+rVV10's energies, in the same gap, has (+1/0) at 1.33 eV; (0/−1) at 1.85 eV.", "At a charge of +1, it has 3 Pt at 2.60 Å, where S had 3 Pt at 2.39 Å, and lies 0.4 Å off the site. At a charge of 0, with one unpaired electron and 80% of the atoms' spin on one Pt and one S, it has 3 Pt at 2.57 to 2.95 Å, where S had 3 Pt at 2.39 Å, and lies 0.5 Å off the site. At a charge of −1, it has 2 Pt at 2.57 Å, where S had 3 Pt at 2.39 Å (of which 1 Pt is now 3.17 Å away), and lies 0.7 Å off the site.", "Where a closed shell's last filled and first empty orbitals lay close in energy and were at least partly localised, our DFT code relaxed it in r²SCAN+rVV10 both without spin and as a triplet. For the charge of −1, where they lay 0.54 eV apart, the triplet was then relaxed in VASP too, and there it lies 0.02 eV higher than the closed shell. So the spin at −1 is unsure in r²SCAN+rVV10. Our DFT code then ran HSE06 on both spins, each held at its own structure in r²SCAN+rVV10. In HSE06 the triplet at −1 is no higher or lower than the closed shell. That is too near for HSE06 to settle the spin. No state with opposed spins and no net moment was sought.", "The remaining notes are on the crystal's structure and ground state.", "The crystal lies 38 meV per atom above another structure of this formula, a measured one (COD 1541044) in space group P-3m1."]}, "run_times": {"this_property": ["Our DFT code, r²SCAN single point, 2 runs (3 atoms): 3 s (196 k-points) and 5 s (578 k-points) on 4 vCPUs (AMD EPYC).", "Our DFT code, r²SCAN single point with band energies, 3 runs (3 atoms, 196 k-points): from 3 s (bands at 100 k-points) to 5 s (bands at 70 k-points) on 4 vCPUs (AMD EPYC), summing to 11 s.", "Our DFT code, HSE06 single point with band energies (3 atoms, 196 k-points, bands at 6 k-points): 31 s on 16 vCPUs (AMD EPYC).", "Our DFT code, r²SCAN single point with band energies (3 atoms, 256 k-points, bands at 4 k-points): 5 s on 4 vCPUs (AMD EPYC).", "Our DFT code, r²SCAN DFPT Γ-point phonons, permittivity and Born charges with their ground state (3 atoms, 256 k-points, further k-points of its own for the field's response): 29 s on 4 vCPUs (AMD EPYC).", "pydefect, finite-size charge corrections, 30 runs: 2 to 3 s each on 4 vCPUs, summing to 69 s.", "Our DFT code, r²SCAN+rVV10 relaxation of a supercell's atoms, to compare its spins, 2 runs (48 atoms, 1 k-point): 2.4 min (2 steps) and 8.4 min (spin-polarised, 6 steps) on 4 vCPUs (Intel Xeon).", "Our DFT code, HSE06 single point of a supercell, to compare its spins, 2 runs (48 atoms, 1 k-point): 50 s and 1.7 min (spin-polarised) on 4 vCPUs (Intel Xeon).", "Our DFT code, HSE06 single point of the perfect supercell for the step to the valence-band top (48 atoms, 1 k-point): 16 s on 16 vCPUs (Intel Xeon).", "Our DFT code, HSE06 single point with band edges for the step to the valence-band top (3 atoms, 256 k-points): 8 s on 16 vCPUs (Intel Xeon).", "Its runs, timed or not, include those on the perfect crystal, and the semilocal search for the defect's structures."]}}